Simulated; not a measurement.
{"formula": "Y11In6Ge4", "space_group": "I4/mmm", "property": "surface energy and work function", "of": {"face": "(0 0 1)", "terminations": ["Ge, with YIn4 at 0.77 Å beneath it as cut", "4 Y, with Y4In4Ge4 at 1.65 Å beneath it as cut"]}, "method": {"name": "r²SCAN on a slab", "program": "dft", "known_error": "In our r²SCAN tests, work functions were 0.2 eV too low on average and up to 0.7 (37 faces of 16 crystals), and five elements' mean surface energies within 21% of measurement; compounds' are untested."}, "notes": ["The surface stress is rough: in our test on one face of a metal, it went from 0.8 to 1.9 N/m with the mesh and the thickness.", "The cut breaks 15.1 Y–Y (3.62 to 3.75 Å), 12.1 Y–In (3.08 to 3.45 Å), 9.1 Y–Ge (3.01 to 3.40 Å) and 3.0 In–In (3.06 Å) bonds per nm², for the two new faces together.", "The slab's two sides differ, so its energy and stress are their means, and any pair of numbers is in the order of the terminations.", "The slab is bare and stoichiometric. A learned potential (PET-OMat) chose its cut and starting positions, from which r²SCAN relaxed it, with its middle held. A reconstruction may have been missed, and no other thickness was tried."], "values": {"mean_surface_energy_J_per_m2": 1.18, "work_function_eV": [3.68, 2.68], "mean_tensile_surface_stress_averaged_over_directions_N_per_m": 1.2, "outer_atoms_move_out_from_slab_middle_A": [{"Ge": -0.56}, {"Y": -0.02}]}, "structure": {"cell": {"a": 11.504, "c": 16.328}, "sites": [["Y", "4e", 0, 0, 0.3328], ["Y", "8h", 0.1689, 0.1689, 0], ["Y", "16n", 0, 0.2501, 0.1876], ["Y", "16n", 0, 0.3453, 0.3989], ["In", "8h", 0.3718, 0.3718, 0], ["In", "16m", 0.2063, 0.2063, 0.3294], ["Ge", "4d", 0, 0.5, 0.25], ["Ge", "4e", 0, 0, 0.1228], ["Ge", "8i", 0.3467, 0, 0]], "relaxed_in": "r²SCAN", "starting_structure": "a calculated one from the Materials Project", "slab": {"atoms": 84, "thickness_A": 16.3, "surface_cell": {"a": 11.5, "b": 11.5, "gamma": 90.0}}}, "ground_state": {"method": "r²SCAN", "program": "dft", "energy_above_hull_meV_per_atom": 0, "magnetic_order": "none"}, "notes_on_the_results": {"notes": ["Another cut of this face gives 1.17 J/m²."]}, "run_times": {"this_property": ["The learned potential PET-OMat, first guess at the structure, which DFT may not use (42 atoms): 12 s on 4 vCPUs (AMD EPYC).", "The learned potential PET-OMat, screening and relaxations of candidate slabs, 4 runs: from 76 s (at most 112 atoms, 1 face) to 8.5 min (at most 164 atoms, 7 faces) on 16 vCPUs (AMD EPYC), summing to 14 min.", "r²SCAN relaxation in a fixed cell, 8 runs (84 atoms, 16 k-points, cell with vacuum): from 2.3 min (5 steps) to 4.9 min (6 steps) on 16 vCPUs (AMD EPYC), summing to 27 min.", "r²SCAN single point, 11 runs: from 75 s (42 atoms, 200 k-points) to 3.7 min (84 atoms, 25 k-points, cell with vacuum) on 16 vCPUs (AMD EPYC), summing to 24 min.", "Together these used 17 vCPU-hours.", "These runs were for 8 cuts of its faces together."]}}